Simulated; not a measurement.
{"series": "Knocking Hf, kicked with one shared ligand, off hydroxylated monoclinic HfO₂(001), with 7.6 bridging OH per nm², along the normal, after a modification (OH replaced by F)", "what_changes": "the coverage, and with it the site", "about": "These values are gathered from the members' own records, and the series may have further members that aren't given here. A pair of members is compared in the methods that have both. The methods disagree on it if two put it in opposite orders, each by more than any stated margin, and it's otherwise too close to tell if one is within that margin. Signs are counted likewise. A percentage is null where the mean size is within the margin. Agreement between methods doesn't show that they're right.", "quantities": [{"quantity": "the least kick that takes it off, in eV", "methods_and_checks": ["Molecular dynamics in r²SCAN in VASP, on few k-points, with each threshold found to within 3%. Where surfaces are compared, each has one site, chosen for its few bonds to the host, and beside a foreign atom if any is. It needn't be the easiest site. A group's atoms all get the same velocity, and the threshold for a recoil of just one of them could be quite different. A sample was searched again in other functionals. Three thresholds in r²SCAN were checked against electron-beam damage. A threshold's largest part is the energy to free an atom, which was checked by 24 elements' cohesive energies, without zero-point or spin–orbit terms. In r²SCAN those are a mean of 0.36 eV (6%) off, and the differences between elements 0.51 eV (25%), of which 94% have the right sign. The three thresholds meet the marks that were set beforehand, and those differences miss theirs, of 20%. Neither check has a surface of this sort, so it's unchecked."], "members": [{"member": "1 in the cell, or 0.9 per nm²: HfF from atom 96, with 6 bonds to Hf and O", "note": "HfFO(OH) leaves. Its own record lists doubts.", "r²SCAN": 17.7}, {"member": "6 in the cell, or 5.7 per nm²: HfF from atom 97, with 6 bonds to F, Hf and O", "note": "HfF₂O leaves. Its own record lists doubts.", "r²SCAN": 16.0}]}, {"quantity": "the frozen removal energy, in eV", "methods_and_checks": ["In VASP, on few k-points. The energy to take the kicked atoms far away with every atom frozen, theirs and the slab's, as single points on the r²SCAN structure. The slab and the free atoms are each neutral, and each the lowest that a few starting spins led to. The other methods start from r²SCAN's electronic states, and only rVV10 has long-range dispersion. Nothing relaxes, so it's more than a desorption energy. It can't be measured."], "members": [{"member": "1 in the cell, or 0.9 per nm²: HfF from atom 96, with 6 bonds to Hf and O", "note": "Its own record lists doubts.", "r²SCAN": 20.53, "r²SCAN+rVV10": 20.94, "PBEsol": 20.38, "RPBE": 17.76, "HSE06": 20.52}, {"member": "6 in the cell, or 5.7 per nm²: HfF from atom 97, with 6 bonds to F, Hf and O", "note": "Its own record lists doubts.", "r²SCAN": 20.67, "r²SCAN+rVV10": 21.08, "PBEsol": 20.68, "RPBE": 18.04, "HSE06": 20.48}], "agreement": {"margin": 0.1, "all methods": {"on_each_member's_sign": {"agree": 2, "disagree": 0}, "on_each_pair's_order": {"agree": 0, "disagree": 0, "too_close_to_tell": 1}}, "r²SCAN+rVV10 against r²SCAN": {"on_each_member's_sign": {"agree": 2, "disagree": 0}, "on_each_pair's_order": {"agree": 1, "disagree": 0}, "mean_difference": 0.41, "mean_absolute_difference_as_percent_of_the_mean_size": 2.0, "mean_absolute_difference_in_changes_between_members_as_percent_of_their_mean_size": 0.0}, "PBEsol against r²SCAN": {"on_each_member's_sign": {"agree": 2, "disagree": 0}, "on_each_pair's_order": {"agree": 1, "disagree": 0}, "mean_difference": -0.07, "mean_absolute_difference_as_percent_of_the_mean_size": 0.4, "mean_absolute_difference_in_changes_between_members_as_percent_of_their_mean_size": 114.3}, "RPBE against r²SCAN": {"on_each_member's_sign": {"agree": 2, "disagree": 0}, "on_each_pair's_order": {"agree": 1, "disagree": 0}, "mean_difference": -2.7, "mean_absolute_difference_as_percent_of_the_mean_size": 13.1, "mean_absolute_difference_in_changes_between_members_as_percent_of_their_mean_size": 100.0}, "HSE06 against r²SCAN": {"on_each_member's_sign": {"agree": 2, "disagree": 0}, "on_each_pair's_order": {"agree": 0, "disagree": 0, "too_close_to_tell": 1}, "mean_difference": -0.1, "mean_absolute_difference_as_percent_of_the_mean_size": 0.5, "mean_absolute_difference_in_changes_between_members_as_percent_of_their_mean_size": 128.6}}}]}